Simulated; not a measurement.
{"formula": "BaSiB2Se6", "space_group": "P1", "property": "spin–orbit splittings at the band edges", "method": {"name": "r²SCAN with spin–orbit coupling", "program": "dft", "known_error": "In our tests on 11 semiconductors with no atom heavier than tellurium, r²SCAN's split-off energies were typically 5% under the measured ones (in Carrier and Wei, arXiv:cond-mat/0403409), while its gaps are usually too narrow, and its spin splittings have had only one test against measurement (Sakano et al., arXiv:1205.3005)."}, "notes": ["The bands, and so the gap, were made self-consistent with spin–orbit coupling, with no atom moved.", "Coordinates of k are in the reciprocal axes of the conventional cell.", "The remaining notes are on the crystal's structure and ground state.", "The gap in r²SCAN is typically 20 to 30% too narrow, by our tests."], "structure": {"cell": {"a": 6.141, "b": 6.246, "c": 6.328, "alpha": 102.12, "beta": 98.9, "gamma": 100.71}, "sites": [["Ba", "1a", 0, 0, 0], ["Si", "1a", 0.4552, 0.2033, 0.5976], ["B", "1a", 0.1884, 0.609, 0.4348], ["B", "1a", 0.6118, 0.468, 0.195], ["Se", "1a", 0.1268, 0.3177, 0.5481], ["Se", "1a", 0.3087, 0.5653, 0.1497], ["Se", "1a", 0.3971, 0.8675, 0.696], ["Se", "1a", 0.5681, 0.1563, 0.2666], ["Se", "1a", 0.7277, 0.4254, 0.895], ["Se", "1a", 0.8834, 0.7137, 0.3986]], "relaxed_in": "r²SCAN", "starting_structure": "a guess, made by putting other elements into another crystal's structure, and relaxing or resizing it with learned potentials"}, "values": {"r²SCAN_gap_without_the_coupling_eV": 2.65, "r²SCAN_gap_with_the_coupling_eV": 2.59, "valence_top_at": "near k = (0.02, −0.02, 0)", "conduction_bottom_at": "zone-boundary point k = (0, 0.5, −0.5)", "valence_spin_splitting_meV": 9, "valence_spin_splitting_coefficient_α_eV_Å": 0.2, "conduction_spin_splitting_meV": 0, "conduction_spin_splitting_coefficient_α_eV_Å": 0.07}, "ground_state": {"method": "r²SCAN", "program": "dft", "energy_above_hull_meV_per_atom": 10, "magnetic_order": "none"}, "notes_on_the_results": {"notes": ["Without the coupling, neither edge is a threefold level that lies clear of the other bands, so no split-off energy is given.", "Spins at the valence edge: the band's two branches lie 8.5 meV apart. The edge lies 0.027 Å⁻¹ from Γ, where time reversal makes them meet, and 1.9 meV higher than the band there. Near Γ they part by 2αk, with a linear coefficient α of 0.20 eV Å roughly along [0 3 −1], 0.11 roughly along [1 0 0], and next to nothing at right angles to both. The spins mix Rashba's pattern with a radial one. Their component along any one axis makes up at most 79% of their squared length, with each direction of k weighted by its splitting squared. But the spin–orbit field that splits the branches keeps less to one axis than the spins do, since they follow it more fully along some axes than along others. The field's share, which is the largest α² over the sum of α² along α's three principal axes, is 74%, and counts as the overall share. Rashba's pattern makes up 74% of the spins' squared length, with the same weights.", "Spins at the conduction edge: the band's two branches lie within 1 meV of each other. Near the zone-boundary point k = (0, 0.5, −0.5) they part by 2αk, with a linear coefficient α of 0.07 eV Å roughly along [2 1 3] and under 0.05 across it. The spins mix Rashba's pattern with a radial one. Their component along any one axis makes up at most 77% of their squared length, with each direction of k weighted by its splitting squared. Rashba's pattern makes up 66% of the spins' squared length, with the same weights."]}, "run_times": {"this_property": ["r²SCAN+SOC single point with band energies (10 atoms, 48 k-points, with a search for the band edges over many further k-points): 54 s on 16 vCPUs (AMD EPYC)."]}}